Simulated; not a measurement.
{"formula": "TiCoGa5", "space_group": "P4/mmm", "property": "optical response and colour of a metal", "method": {"name": "r²SCAN", "program": "dft", "known_error": "In our tests on 21 metals, its reflectance near 633 nm missed the measured one by 4 percentage points in the median, but by 19 to 28 in copper, TiN and AuAl₂, and in an earlier test by 38 in VN."}, "notes": ["The spectrum is that of independent particles, without local fields or spin–orbit coupling. The free electrons' damping isn't calculated, but taken as 0.1 eV. The transitions between bands are smeared by 0.1 eV, and their lifetimes, which would smooth peaks and dips, are left out.", "A reflectance is a flat surface's at normal incidence, and the colour is that of its mirror reflection in daylight. They and ε are means over polarisations. The film is free-standing and has that mean ε, and the sunlight is AM1.5G. The sphere is far smaller than the wavelength, and a value for a range is a mean over photon energy. The dip is the lowest clear local minimum from 390 to 750 nm, and its place is only rough.", "The lowest plasmon is taken as the first energy at which ε₁ rises through zero with an ε₂ under 2, or under 5 if that zero is sharp. The strongest peak of energy loss can lie far higher. Over 8 eV ε₁ often grazes zero, so the plasmon can be many eV wide, and another zero could have counted. Its energy hasn't been tested against measurement."], "structure": {"cell": {"a": 4.03, "c": 6.429}, "sites": [["Ti", "1a", 0, 0, 0], ["Co", "1b", 0, 0, 0.5], ["Ga", "1c", 0.5, 0.5, 0], ["Ga", "4i", 0, 0.5, 0.2974]], "relaxed_in": "r²SCAN", "starting_structure": "a calculated one from the Materials Project"}, "values": {"unscreened_plasma_energy_of_free_electrons_eV": 4.77, "least_unscreened_plasma_energy_over_polarisations_eV": 3.62, "polarisation_of_plasmon_and_onset": "across c", "lowest_plasmon_eV": 15.37, "interband_onset_eV": null, "reflectance_percent": {"450 nm": 50, "550 nm": 49, "633 nm": 49, "650 nm": 50}, "permittivity_at_633_nm": {"ε1": 6.2, "ε2": 20}, "dip_in_reflectance": {"wavelength_nm": 550, "reflectance_percent": 49}, "interband_ε2": {"0.5 eV": 26, "0.75 eV": 27, "1 eV": 17, "1.25 eV": 22, "1.5 eV": 19, "2 eV": 20, "3 eV": 21, "5 eV": 15}, "colour_CIELAB": {"L*": 76, "a*": 0, "b*": -2, "C*": 2}, "sunlight_absorbed_by_an_opaque_piece_percent": 46, "daylight_through_a_10_nm_film_percent": 22, "width_of_hyperbolic_range_eV": 0.0, "absorption_of_a_small_sphere_in_water_um2_per_um3": {"400 to 700 nm": 11, "700 to 1350 nm": 5.8}, "mean_interband_ε2_from_800_to_2500_nm": 22}, "ground_state": {"method": "r²SCAN", "program": "dft", "energy_above_hull_meV_per_atom": 0, "magnetic_order": "none"}, "notes_on_the_results": {"notes": ["The free electrons' plasma energy is 4.77 eV (5.3 across c and 3.6 along c). The plasmon is given for light polarised across c, where the crystal conducts best. That polarisation's ε₁ first rises through zero at 1.44 eV, but with an ε₂ of 16 that is too damped to count as a plasmon. The lowest zero that is sharp, or has little loss, is the plasmon at 15.37 eV.", "Up to 8 eV, the mean ε₂ of the transitions between bands has a local peak of 23 at 1.8 eV. For light polarised across c, the ε₂ of the transitions between bands is already over 1 at 0.3 eV, the lowest energy that is looked at, so no onset is given. A clear window, in which it stays under 1 just above the plasmon, is looked for only where the plasmon lies under 5 eV.", "At 633 nm, by axis, ε is 6.0 + 16i across c and 6.6 + 28i along c. Depending on the polarisation, it reflects 46% across c and 56% along c, a contrast of 10 points.", "The absorption of a small sphere of it in water has no strong, clear peak between 0.5 and 5 eV, but rises to 36 μm² per μm³ by 5 eV. The sphere's plasmon needs ε₁ near −3.5 and a small ε₂.", "From 0.72 eV to 1.43 eV, ε₁ is negative for one polarisation and positive for another, and that is the widest of several such stretches. But to count as hyperbolic it has to be larger in size than ε₂ in both, and no such range is 0.05 eV wide. Within that stretch it comes nearest at 0.96 eV, where ε is −16 + 23i across c and 13 + 18i along c."]}, "run_times": {"this_property": ["r²SCAN single point with independent-particle optics (7 atoms, 576 k-points, 43 empty bands): 7.4 min on 4 vCPUs (AMD EPYC)."]}}